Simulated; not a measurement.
{"formula": "UO2(OH)2", "space_group": "Pbca", "property": "effective masses", "method": {"name": "r²SCAN+rVV10 without spin–orbit coupling or phonons, as the bare bands' conductivity masses, averaged over each edge's carriers at 300 K", "program": "The DFT code and BoltzTraP2 26.3.1"}, "notes": ["The layers lie in the ab plane.", "A carrier's mass is the harmonic mean over directions.", "The distance to the next band is the least at one k-point, among the states within 0.1 eV of the edge.", "Values are capped at 50 mₑ. A heavier mass is only rough, and the interpolation's noise can make it far too light.", "In reality an actinide's 5f bands are much changed by spin–orbit coupling and by correlation, which are left out, so the figures for any edge that is made of them are only a rough guide.", "Coordinates of k are in the reciprocal axes of the conventional cell.", "The remaining notes are on the crystal's structure and ground state.", "Where empty 5f levels set the gap, that in r²SCAN+rVV10 can be far narrower than a hybrid functional's, and we haven't tested it against measurement.", "With spin–orbit coupling a gap in r²SCAN+rVV10 is usually too narrow, so it needn't be nearer the real one than the gap without."], "caution": "Some of these results are doubtful; see the notes after them.", "structure": {"cell": {"a": 5.631, "b": 6.169, "c": 9.836}, "sites": [["U", "4a", 0, 0, 0], ["O", "8c", 0.146, 0.036, 0.1615], ["O", "8c", 0.1823, 0.1986, 0.4189], ["H", "8c", 0.1534, 0.1634, 0.323]], "relaxed_in": "r²SCAN+rVV10", "starting_structure": "a calculated one from the Materials Project"}, "values": {"electron_mass_mₑ": "over 50", "electron_masses_by_direction_mₑ": {"along a": "over 50", "along b": "over 50", "along c": "over 50"}, "electron_mass_within_layers_mₑ": "over 50", "electron_density_of_states_mass_mₑ": "over 50", "conduction_bottom_at": "Γ", "distance_to_the_next_conduction_band_eV": 0.0, "hole_mass_mₑ": 5.9, "hole_masses_by_direction_mₑ": {"along a": 4.0, "along b": 6.3, "along c": 10}, "hole_mass_within_layers_mₑ": 4.8, "hole_density_of_states_mass_mₑ": 12, "effective_density_of_valence_states_at_300_K_per_cm3": 1e+21, "valence_top_at": "near k = (0.14, 0, 0)", "distance_to_the_next_valence_band_eV": 0.0}, "ground_state": {"method": "r²SCAN+rVV10", "program": "dft", "energy_above_hull_meV_per_atom": 13, "magnetic_order": "none"}, "notes_on_the_results": {"notes": ["Electrons, whose edge lies at Γ: 67 mₑ along a, 73 along b and 3200 along c, with a harmonic mean of 100. Within the layers the mass runs from 67 mₑ along a to 73 along b, with a harmonic mean of 70. Their density-of-states mass, with all bands and valleys, is 51 mₑ. At the edge's own wavevector, the next band lies 0.01 eV higher. Among the states within 0.1 eV of the edge, that vertical distance falls to zero.", "The valence band comes within 0.02 eV of its top at Γ too.", "The remaining notes are on the crystal's structure and ground state.", "The crystal lies 13 meV per atom above another structure of this formula, one from the Materials Project in space group Cmce."], "on_the_method": {"known_error": "We have no test on bands as narrow as its electrons' and holes', whose masses depend strongly on the functional, and whose real carriers often hop as small polarons."}}, "run_times": {"this_property": ["r²SCAN+rVV10 single point with band energies, 5 runs (28 atoms, 36 k-points): from 9 s (bands at 36 k-points) to 29 s (bands at 320 k-points) on 16 vCPUs (AMD EPYC), summing to 1.8 min.", "r²SCAN+rVV10 single point with band energies (28 atoms, 36 k-points, bands at 1 k-point): 17 s on 4 vCPUs (AMD EPYC).", "BoltzTraP2, band interpolation and Boltzmann transport (28 atoms, 20 bands, 473 irreducible k-points): 8 s on 4 vCPUs (AMD EPYC).", "Together these used 31 vCPU-minutes."]}}